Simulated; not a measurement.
{"formula": "Ca2Ru2Rh3B4", "space_group": "Fmmm", "property": "orbital make-up of the electronic states", "method": {"name": "r²SCAN, with Löwdin's projections of the states", "program": "our DFT code", "known_error": "In our tests on 61 crystals, our DFT code and VASP agreed within 0.05 eV on a centre and 1 point on a share nine times in ten, but another choice of orbitals often changes a share by 10 to 60% of itself, and typically moves a centre by 0.1 eV, or by 0.3 for an early metal's d and 0.7 for a metal's p."}, "notes": ["Our DFT code projects the states on free atoms' orbitals, made orthogonal by Löwdin's method, and our own script averages over energy, so counts and shares are approximate.", "A shell's centre is the mean energy of the middle 80% of its filled states, over all its element's atoms, and its marks are the means around their 10% and 90% points. Its count includes its share of the bonds, so a formally empty shell has one too.", "Energies are from the Fermi level, and states are counted down to −12 eV, or −17 for B 2p. A shell may have gaps between its marks, so its centre is a mean and needn't be a level. Weight in a distant band can pull a mark far out, and the centre too.", "Densities of states are of both spins, and are converged to about 5%, except beside narrow peaks and in dips. Those at the Fermi level are averaged over about 0.1 eV, so beside a steep edge they take in its tail.", "The rest of the states lies in shells that aren't named, such as most elements' outer s, or in no orbital, as between the atoms. Most metals' empty p shells aren't projected on, so their neighbours' counts and shares take in part of that weight.", "The empty d shell of Ca is projected on for the shares, and not for the counts.", "The d shell of Ca is wide enough to take in part of the neighbours' states, so its weight at the Fermi level can be too high."], "values": {"filled_shells": {"Ru 4d": {"electrons_per_atom": 7.4, "centre_eV": -2.78, "lower_mark_eV": -5.8, "upper_mark_eV": -0.8}, "Rh 4d": {"electrons_per_atom": 8.3, "centre_eV": -2.72, "lower_mark_eV": -5.6, "upper_mark_eV": -0.9}, "B 2p": {"electrons_per_atom": 2.4, "centre_eV": -3.65, "lower_mark_eV": -5.7, "upper_mark_eV": -1.2}}, "states_at_the_fermi_level_per_eV_per_atom": 0.48, "mean_states_per_eV_per_atom_in_ranges_from_the_fermi_level": {"−1.5 to 0 eV": 0.82, "−0.3 to 0 eV": 0.45, "0 to 0.3 eV": 0.37, "0 to 1.5 eV": 0.24}, "shares_at_the_fermi_level_percent": {"Rh 4d": 30, "B 2p": 26, "Ru 4d": 26, "Ca 3d": 8, "the rest": 10}, "states_at_the_fermi_level_per_eV_per_atom_of_its_element": {"Ca 3d": 0.22, "Ru 4d": 0.68, "Rh 4d": 0.52, "B 2p": 0.34}}, "structure": {"cell": {"a": 5.534, "b": 9.697, "c": 11.257}, "sites": [["Ca", "8i", 0, 0, 0.3572], ["Ru", "8f", 0.25, 0.25, 0.25], ["Rh", "4a", 0, 0, 0], ["Rh", "8e", 0.25, 0.25, 0], ["B", "16m", 0, 0.1667, 0.1324]], "relaxed_in": "r²SCAN", "starting_structure": "a calculated one, made by putting other elements into a structure from the Materials Project or the Crystallography Open Database and relaxing it with the learned potential PET-OMat"}, "ground_state": {"method": "r²SCAN", "program": "our DFT code", "energy_above_hull_meV_per_atom": 9, "magnetic_order": "none"}, "notes_on_the_results": {"notes": ["Within 1.5 eV of the Fermi level the density of states, per eV and atom and averaged over about 0.1 eV, is highest (1.39) at −1.40 eV. It stays above half of that from −1.98 to −0.73 eV, which reaches beyond those 1.5 eV. Within 1.5 eV of the Fermi level it is lowest (0.081) at +0.90 eV."]}, "run_times": {"this_property": ["Our DFT code, r²SCAN single point with density of states, 2 runs (11 atoms, 8×8×8 k-mesh, 15×15×15 k-mesh for the density of states): 34 to 35 s each on 16 vCPUs (AMD EPYC).", "Of these, the runs added for the analysis of the shells (methods run: r²SCAN) used 9.1 vCPU-minutes.", "Of these, the runs added for the analysis of the Fermi level (methods run: r²SCAN) used 9.3 vCPU-minutes.", "A calculation may also rest on runs that weren't added for it."]}}